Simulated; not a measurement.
{"property": "binding of a point defect to a dislocation", "host": "InP", "host_structure": "zinc-blende", "dislocation": "30° Shockley partial", "burgers_vector": "1/6⟨112⟩, 2.41 Å long", "line": "⟨110⟩", "glide_plane": "{111}", "core": "P core", "form": "glide set, with its core atoms paired along the line", "defect": "Au in place of In", "series": ["Substitutes for In, and its vacancy, at the 30° Shockley partial (P core) in InP, by defect", "Au in place of In at the dislocations of InP, by dislocation"], "definition": "The defect's energy in the perfect crystal less that at its best place found at the core, each over the same cell without it, so that a positive value means attraction. The defect is defined by the atoms added and removed, and may take any shape. The main value has the Fermi level at the middle of each method's own gap, and on each side the charge that HSE06 makes stable there, among those found. The cores' own bands keep their filling.", "cell": "A periodic cell of 576 atoms, 16.7 Å long along the line, has two straight dislocations of opposite sign, joined by a ribbon of intrinsic stacking fault. Each lies 20 Å from the nearest other, and the cell was strained to cancel its mean stress, except along the line. The two cores are chemically unlike, and can carry opposite charges, which shifts each one's electrostatic potential. One dislocation takes the defect.", "method": "Plane-wave PAW DFT in our DFT code, at 0 K, with no vibrations or spin–orbit coupling. Every run has a cutoff of 330 eV (the middle of its fade, and below the program's default for many elements) and Gaussian smearing of 0.01 eV. r²SCAN relaxed the structures, at its own lattice. The values in HSE06 and a dielectric-dependent r²SCAN hybrid (10.3% exact exchange, which is 1/ε∞ in r²SCAN) are single points on those. Each supercell's energy follows our DFT code's search for lower electronic states, magnetic ones included. The reference is a perfect supercell of 576 atoms with the same length along the line. Forces are under 0.02 eV/Å, at the k-point (¼, ¼, ¼). Charged cells have Kumagai and Oba's correction, with r²SCAN's static permittivity (a mean of 12.7), and the two cells are aligned by the potential at the atoms farthest from the cores. A charge counts only where our own test finds its carriers bound to the defect, and not spread through the cell or along a core. A carrier that only a hybrid's own relaxation would trap is missed.", "search": "At the core the learned potential PET-MAD made 67 relaxations, from unlike sites and from random leaps. At each charge of the main search another learned potential relaxed 47 starts. DFT relaxed 14 structures: the lowest of those and some sites picked for their strain or bonding, and at other charges its own lowest and some with a bond opened. The perfect crystal was searched likewise, with 9 in DFT.", "known_errors": "This kind of calculation missed its small check against measurements. In Si, r²SCAN binds neutral O 44% and neutral B 90% more strongly than measured, and neutral Au 53% more weakly, though measurements average over sites. A weaker check of sites, mostly against images of nitride alloys, passed with 9 of 10: in eight cases in GaN, AlN and diamond (four from one experiment) r²SCAN puts the solute on the observed side of the core, as its size alone would, and in GaN it picks the dislocation that gathers more Al, but not the one that gathers more Mg. Binding energies in other hosts, and the charge levels, are unchecked. In 15 repeats, a cell with 1.8 times the atoms changed r²SCAN's binding by 0.025 eV (3%) on average, and by up to 0.08 eV (20%) for a charged dopant in GaAs. In 5, a longer line changed it by 0.016 eV (1%) on average. In 29 random cases, two searches from different seeds, one twice as wide and neither with exchanges of atoms, gave main values within 0.05 eV in 25. For a vacancy and an interstitial in SiC they differed by 0.6 and 0.7 eV (19 and 66%). In 6 cases the energy at some charge differed by over 0.1 eV, so the other charges and the levels are less sure. On 67 bindings in 14 semiconductors, r²SCAN in VASP differed by 0.024 eV (2%) on average, and at most by 0.18 eV (43%), for Cu in InP. That leaves out five in which VASP ended in another spin state, and those in which it gave no value. In 58 tests of r²SCAN, PBEsol and RPBE on small cells, these settings gave forces within 0.5% of those at 600 eV with the default cores.", "doubts": ["A charged defect's binding here includes the electrostatic potential of a charged line, which depends on the distance to the other core, and in a real crystal on its screening."], "charge": {"at_the_core": -1, "in_the_perfect_crystal": -1}, "binding_energy_eV": {"r²SCAN": 0.88, "HSE06": 0.94, "dielectric-dependent r²SCAN hybrid": 0.93}, "agreement": "All find attraction. They span 0.06 eV, or 7% of their mean size.", "by_charge": {"+3": {"r²SCAN at the core": "not calculated", "r²SCAN in the perfect crystal": "leaves holes in a band"}, "+2": {"r²SCAN at the core": "not calculated", "r²SCAN in the perfect crystal": "4 P at 2.43–2.44 Å, 0.0 μB, and metastable, as freeing carriers to a band gains 0.10 eV"}, "+1": {"r²SCAN at the core": "not calculated", "r²SCAN in the perfect crystal": "4 P at 2.43–2.45 Å, 3.0 μB"}, "0": {"r²SCAN at the core": "leaves holes in a band", "r²SCAN in the perfect crystal": "4 P at 2.44–2.45 Å, 0.0 μB"}, "−1": {"r²SCAN at the core": "4 P at 2.44–2.55 Å, 1.0 μB", "r²SCAN in the perfect crystal": "4 P at 2.45 Å, 1.0 μB", "binding_eV": {"r²SCAN": 0.88, "HSE06": 0.94}}, "−2": {"r²SCAN at the core": "4 P at 2.39–2.90 Å, 0.0 μB", "r²SCAN in the perfect crystal": "4 P at 2.44–2.45 Å, 0.0 μB", "binding_eV": {"r²SCAN": 0.6, "HSE06": 0.65}}}, "charge_levels": {"about": "Transitions between the charges that count, in eV above the perfect crystal's valence edge, so with no shallow, hydrogen-like ones. HSE06 has only the charges that r²SCAN makes stable, or nearly so, in or near its gap, at the core or in the crystal. The core's are given only within the window in which the clean core stays neutral, as judged by the clean array's bands and by opening a bond to trap two carriers.", "r²SCAN": {"crystal's_gap": 1.03, "in_the_perfect_crystal": {"+1/0": 0.04, "0/−1": 0.31, "−1/−2": 0.67}, "window": [0.49, 0.99], "at_the_core": {"−1/−2": 0.94}, "binding_eV_with_the_Fermi_level_at_the_window's_ends": [0.88, 0.6]}, "HSE06": {"crystal's_gap": 1.36, "in_the_perfect_crystal": {"+1/0": 0.08, "0/−1": 0.42, "−1/−2": 0.83}, "window": [0.55, 1.29], "at_the_core": {"−1/−2": 1.12}, "binding_eV_with_the_Fermi_level_at_the_window's_ends": [0.94, 0.65]}}, "structures_in_r²SCAN": {"about": "Of the main states. Atoms are given in Å from the guest, with z along the line, and at the core y normal to {111}. The crystal's nearest neighbours are 2.56 Å apart. A Löwdin charge depends on its basis, and suits only a comparison of the two places.", "clean_core": {"period_ang": 8.35, "in_8.35_ang_of_line": {"rings_of_3_4_5_or_7_atoms": {"5": 3}, "atoms_without_their_four_usual_neighbours": {"P bonded to 3 In and 1 P": 2}}, "shortest_and_longest_bonds_ang": {"In–P": [2.51, 2.68], "P–P": [2.24, 2.24]}, "least_and_greatest_bond_angle_deg": [89, 127]}, "at_the_core": {"ang_from_the_core's_middle": 2.0, "side": "level with its middle", "clean_site's_Voronoi_volume_percent_over_the_crystal's": 9.8, "clean_site's_neighbours": {"P": 4}, "electron's_potential_energy_at_the_clean_site_over_the_far_atoms'_eV": -0.35, "nearest_atoms": "4 P at 2.44–2.55 Å", "ang_off_its_site": 0.04, "host_atoms_that_moved_over_0.3_bonds": 0, "Lowdin_charge_e": 0.68, "moment_added_to_the_cell_muB": 1.0, "guest's_Hirshfeld_moment_muB": 0.22, "charge_correction_eV": 0.06, "atoms": ["Au 0.00 0.00 0.00", "P 1.33 -0.92 1.83", "P 1.14 -0.70 -2.09", "P -0.33 2.36 -0.72", "P -2.06 -0.88 1.22", "In -1.52 3.32 1.29", "In 0.17 0.02 3.88", "In -2.12 -3.34 0.37", "In 2.07 3.35 -0.58", "In 3.66 0.03 1.77", "In 1.38 -3.25 -2.06", "P -2.13 -1.00 3.46", "In 1.46 -3.42 2.11", "In 3.56 0.06 -2.36", "P -0.21 2.54 3.47", "In 0.18 0.06 -4.36", "In -4.36 0.08 0.69", "P 3.41 2.58 1.53", "P -1.02 -4.09 -1.85"]}, "in_the_perfect_crystal": {"nearest_atoms": "4 P at 2.45 Å", "ang_off_its_site": 0.0, "host_atoms_that_moved_over_0.3_bonds": 0, "Lowdin_charge_e": 0.72, "moment_added_to_the_cell_muB": 1.0, "guest's_Hirshfeld_moment_muB": 0.22, "charge_correction_eV": 0.06, "atoms": ["Au 0.00 0.00 0.00", "P 1.10 -0.78 -2.05", "P 1.10 -0.78 2.04", "P 0.08 2.45 -0.01", "P -2.28 -0.89 -0.01", "In -1.14 3.36 2.03", "In -3.55 -0.04 2.03", "In 3.52 0.01 -2.08", "In 1.17 -3.32 -2.08", "In 3.52 0.00 2.08", "In 1.17 -3.32 2.08", "In -1.14 3.36 -2.04", "In -3.55 -0.04 -2.04", "In 0.02 -0.02 4.18", "In 0.01 -0.01 -4.19", "In 2.40 3.44 0.00", "In -2.44 -3.41 0.00"]}}, "run_times": ["r²SCAN relaxation of the host alone in the dipole's cell, with a search for lower electronic states, in our DFT code (576 atoms): 53 s on one H100.", "a search of a defect's sites and shapes, with the learned potential PET-MAD, 2 runs (576 atoms): 163 to 218 s each on 16 vCPUs (AMD EPYC, Intel Xeon).", "r²SCAN relaxation of the defect in the dipole's cell, with a search for lower electronic states, in our DFT code, 14 runs (576 atoms): 68 to 403 s each on one H100.", "relaxations with a learned potential, and not DFT, 10 runs (576 atoms): 3 to 10 s each on one shared H100.", "HSE06 single point of the defect in the dipole's cell, with a search for lower electronic states, in our DFT code, 2 runs (576 atoms): 131 to 137 s each on one H100.", "HSE06 single point of the host alone in the dipole's cell, with a search for lower electronic states, in our DFT code (576 atoms): 116 s on one H100.", "r²SCAN relaxation of carriers that the clean core traps, in the dipole's cell, with a search for lower electronic states, in our DFT code, 2 runs (576 atoms): 64 to 370 s each on one H200.", "HSE06 single point of carriers that the clean core traps, in the dipole's cell, with a search for lower electronic states, in our DFT code (576 atoms): 123 s on one H100.", "dielectric-dependent r²SCAN hybrid single point of the defect in the dipole's cell, with a search for lower electronic states, in our DFT code (576 atoms): 179 s on one H100.", "dielectric-dependent r²SCAN hybrid single point of the host alone in the dipole's cell, with a search for lower electronic states, in our DFT code (576 atoms): 146 s on one H200.", "r²SCAN relaxation of the host alone in the perfect supercell, with a search for lower electronic states, in our DFT code (576 atoms): 46 s on one H100.", "r²SCAN relaxation of the defect in the perfect supercell, with a search for lower electronic states, in our DFT code, 9 runs (576 atoms): 68 to 383 s each on one H100.", "HSE06 single point of the defect in the perfect supercell, with a search for lower electronic states, in our DFT code, 5 runs (576 atoms): 136 to 1,619 s each on one H100.", "HSE06 single point of the host alone in the perfect supercell, with a search for lower electronic states, in our DFT code (576 atoms): 111 s on one H200.", "dielectric-dependent r²SCAN hybrid single point of the defect in the perfect supercell, with a search for lower electronic states, in our DFT code (576 atoms): 222 s on one H100.", "dielectric-dependent r²SCAN hybrid single point of the host alone in the perfect supercell, with a search for lower electronic states, in our DFT code (576 atoms): 148 s on one H200."]}